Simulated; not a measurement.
{"property": "XPS core-level shifts at a defect", "host": "diamond", "formula": "C", "space_group": "Fd-3m", "defect": "Re on a site of C", "symbol": "Re_C(-1)", "charge": -1, "series": ["Core-level shifts of the host's atoms around a guest on a site of C in diamond"], "method": "Every value is calculated by DFT, and not measured, in the plane-wave PAW program VASP 6.6.1. The cell has 216 sites, on a lattice from r²SCAN in our DFT code, with one mean-value k-point, a cutoff of 410 eV and the PAW files C and Re_pv. The start is the lowest state of this charge in an earlier search of many sites, shapes and spins, in r²SCAN and HSE06. Its relaxation is in the meta-GGA r²SCAN, as a closed shell. That state's bonds, charges and core levels are used to choose at most three atoms, within 5.5 Å of the defect. On that structure, r²SCAN, the screened hybrid HSE06 and the GGA PBEsol give each one's binding energy as the difference of two total energies (ΔSCF), without and with a whole core hole. Its electron leaves the cell, the valence electrons relax, and the atoms and the other core electrons are held. The hole has no spin, and there is no spin–orbit coupling. Such an energy holds a constant of the PAW file, so only its shift is given, from a reference in the same supercell. Our own code aligns each cell with the perfect one by its far atoms' core levels, and takes out the potential of a charged defect's images, as Kumagai and Oba's point charges (Phys. Rev. B 89, 195205) in the crystal's calculated static permittivity. The warm-ups start from neutral atoms' density, which in a charged cell draws a harmless warning from VASP's mixer (BRMIX).", "definitions": "A positive shift is to a higher binding energy. It's that between two peaks of one sample, with one Fermi level, in the limit of few defects. A defect that moves the Fermi level also moves all the peaks together, which isn't counted. A charged defect's own potential is counted, with no screening by free carriers or by a nearby defect of the other sign. The initial-state part is from the Kohn–Sham core level in the ground state, and the screening part is the rest, which is negative where the electrons screen the hole better than at the reference. The final state is the one that an SCF with a closed shell reached, and there are no satellites, widths or intensities. Few atoms lie beside a dilute defect, so a shift doesn't show that its peak could be seen. A small v is a vacancy.", "lab_check": "This method missed its lab check, whose mark was a mean miss of 25%. On 36 shifts of a host's atom with one or two known bonds changed, r²SCAN's mean miss was 0.63 eV, or 56% of the measured shifts' mean size (59% in HSE06 and 52% in PBEsol). Of the 34 that were measured at 0.3 eV or more, it gave 33 the right sign and 1 almost no shift, but it gave the smaller shift of Si–H in silicon the wrong sign. All are lines of O, C, Si, Ge or As, so no metal's line was checked, and none was measured at a lone defect in a bulk crystal. They are of the same bond at a surface, at an interface or in a film, where its strain, screening and charge differ. Our shift was too large in 13 of the 14 where our defect was charged (mostly O–H), and too small in 15 of the 22 where it was neutral. On 6 shifts between two forms of a guest, mostly in heavily doped or implanted samples, r²SCAN's mean miss was 2.55 eV (89%), with every sign right. Most of that miss is from two shifts in SiO₂ between forms of opposite charge, which it made about 2.5 times too large.", "known_error": "In our tests in r²SCAN, a cell about twice as large moved 35 shifts at 16 charged defects by a mean 0.02 eV (1.5% of their mean size) and at most 0.08, and 12 shifts at 6 neutral ones by a mean 0.04 eV (6%) and at most 0.15, at a deep defect in silicon. A cutoff of 600 eV with harder PAW files for the light elements moved 20 shifts by a mean 0.01 eV (0.7%). Like atoms' core levels in the perfect cells differ by up to 0.04 eV, and mostly by under 0.01, so a shift of under 0.1 eV means little. Searching 47 defects again, with three times the random moves, found a state that was over 0.1 eV lower at 5 of their 154 stable charges (3%), all in oxides.", "notes": ["A list of an atom's neighbours stops at twelve or fourteen, and may skip mere contacts, so more atoms can lie within its range of lengths.", "Re's own line isn't given, as this defect is the reference for Re's other forms in this crystal.", "With one k-point, atoms that should be alike beside a deep defect in silicon can differ in their places and shifts, and the most shifted of them is the one given. This host has shown the same error."], "lines": [{"line": "C 1s", "atom": "C2", "which": "the C whose bonds the defect changes most, or one of several such, which is on or near a site of its own, 1.8 Å from the nearest part of the defect", "neighbours_in_r²SCAN": "3 C at 1.50 Å and 1 Re at 1.84 Å", "against": "the line of C in the perfect crystal", "shift_eV": {"r²SCAN": -2.68, "HSE06": -2.8, "PBEsol": -2.57}, "agreement_between_methods": "The three methods agree on the sign. They span 0.23 eV, or 9% of their mean size.", "parts_in_r²SCAN_eV": {"initial_state": -2.54, "screening": -0.14}, "alignment_and_images_included_in_r²SCAN_eV": -0.55, "reference_sites_in_r²SCAN": [{"neighbours": "4 C at 1.54 Å"}], "shift_in_r²SCAN_in_a_cell_of_512_sites_eV": -2.68}], "structure_in_r²SCAN": {"shape": "One Re lies on a 4-fold site of C, with 12 C at 1.84 to 2.59 Å.", "largest_force_eV_per_Å": 0.02, "triplet_above_the_closed_shell_at_this_structure_and_k_point_eV": 2.16, "nearest_and_most_shifted_atoms": {"columns": "atom, x, y and z (Å from the defect's middle), and initial-state shift (eV; C 1s) from its own site in the perfect crystal, or for one of the defect's own atoms from its reference", "rows": ["Re1 0.000 0.000 0.000 –", "C2 1.061 -1.061 -1.060 -2.54", "C3 -1.064 1.064 -1.056 -2.51", "C4 1.056 1.064 1.064 -2.51", "C5 -1.064 -1.056 1.064 -2.51", "C6 1.831 -0.022 -1.830 -0.91", "C7 0.022 -1.830 -1.830 -0.91", "C8 1.831 -1.831 -0.022 -0.91", "C9 -0.026 1.835 -1.828 -0.90", "C10 1.828 1.835 0.026 -0.90", "C11 -1.835 0.026 -1.828 -0.91", "C12 1.828 0.026 1.835 -0.90", "C13 -1.835 -1.828 0.027 -0.91", "C14 -0.026 -1.828 1.835 -0.90", "C15 0.020 1.836 1.836 -0.91", "C16 -1.836 1.836 -0.020 -0.91", "C17 -1.836 -0.021 1.836 -0.91"]}, "primitive_cell_Å": ["0.0000 1.7799 -1.7799", "-1.7799 -1.7799 0.0000", "0.0000 1.7799 1.7799"], "supercell_matrix": [[-3, 0, 3], [-3, 0, -3], [-3, -6, -3]], "nearest_image_Å": 10.7}, "run_times": ["r²SCAN relaxation in VASP, with core levels and a triplet's single point (216 atoms): 684 s on 16 vCPUs (AMD EPYC).", "r²SCAN relaxation of the perfect cell in VASP, with core levels and Bader charges (216 atoms): 156 s on 16 vCPUs (AMD EPYC).", "r²SCAN single point in VASP, and its Bader charges in critic2 (216 atoms): 141 s on 16 vCPUs (AMD EPYC).", "r²SCAN single points without a core hole and with each, in VASP, from a semilocal warm-up, 2 runs (216 atoms): 201 to 263 s each on 16 vCPUs (AMD EPYC).", "HSE06 single point without a core hole, in VASP, from a semilocal warm-up, 2 runs (216 atoms): 343 to 385 s each on 16 vCPUs (AMD EPYC).", "HSE06 single point with a core hole, in VASP, from a semilocal warm-up, 2 runs (216 atoms): 319 to 6,058 s each on 16 vCPUs (AMD EPYC).", "PBEsol single points without a core hole and with each, in VASP, from a semilocal warm-up, 2 runs (216 atoms): 156 to 200 s each on 16 vCPUs (AMD EPYC).", "PBEsol single point without a core hole, in VASP, from a semilocal warm-up (216 atoms): 80 s on 16 vCPUs (AMD EPYC).", "r²SCAN relaxation in VASP, with core levels and a triplet's single point (512 atoms): 15,509 s on 32 vCPUs (AMD EPYC).", "r²SCAN relaxation of the perfect cell in VASP, with core levels (512 atoms): 433 s on 32 vCPUs (AMD EPYC).", "r²SCAN single points without a core hole and with each, in VASP, from a semilocal warm-up, 2 runs (512 atoms): 767 to 1,756 s each on 32 vCPUs (AMD EPYC, Intel Xeon)."]}